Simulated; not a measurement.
{"formula": "CaAuAl", "space_group": "P4/nmm", "property": "Mössbauer parameters", "of": {"nucleus": "197Au"}, "method": {"name": "r²SCAN", "program": "dft", "known_error": "Those of linear gold(I) were 11 to 38% too small, and those of square-planar gold(III) up to 1.9 mm/s off, most of all where the measured one is near zero."}, "notes": ["Spin–orbit coupling is left out, which can move the gradients at and beside Au. In our tests it moved some heavy elements' by next to nothing, and Bi's in Bi₂Se₃ by over half.", "The line was fitted to shifts from −1.47 to +2.45 mm/s, so one outside that range may be further off."], "caution": "The crystal's structure or ground state is in some doubt; see the notes after the results.", "values": {"sites": {"Au": {"isomer_shift_mm_per_s": null, "quadrupole_splitting_mm_per_s": 0.35, "Vzz_1e21_V_per_m2": 3.26, "asymmetry": 0, "Vzz_axis": "along c"}}}, "structure": {"origin_choice": 2, "cell": {"a": 4.341, "c": 7.052}, "sites": [["Ca", "2c", 0.25, 0.25, 0.3479], ["Au", "2c", 0.25, 0.25, 0.795], ["Al", "2a", 0.75, 0.25, 0]], "relaxed_in": "r²SCAN", "starting_structure": "a calculated one from the Alexandria database"}, "ground_state": {"method": "r²SCAN", "program": "dft", "energy_above_hull_meV_per_atom": 38, "magnetic_order": "none"}, "notes_on_the_results": {"notes": ["The parameters are for atoms at rest. Velocities are for the γ ray of 77.3 keV. The splitting has the sign of eQVzz, for the ground level's tabulated quadrupole moment Q of +547 mb (Stone, IAEA, INDC(NDS)-0833, 2021).", "At Au the isomer shift comes out as +5.90 mm/s.", "By Löwdin's projections in the DFT code, Au's d orbitals hold 9.58 electrons, and dxy + dx²−y² − (dxz + dyz)/2 − dz² is −0.03, with z along the axis of Vzz. These counts move charge from anions to cations, so they compare only between sites with like neighbours, and to about 0.03 electron. A positive imbalance makes Vzz more positive, but uneven p orbitals, which aren't counted, often outweigh it.", "The isomer shift is against a source in Pt, from the density at the nucleus by a straight line that is fitted to the measured shifts of 12 sites. It misses those by nearly a fifth of their range, so the shift isn't given as a value.", "The remaining notes are on the crystal's structure and ground state.", "The crystal lies 38 meV per atom above another structure of this formula, one from the Materials Project in space group Pnma."]}, "run_times": {"this_property": ["r²SCAN single point with electric field gradients (6 atoms, 3,072 k-points): 63 s on 4 vCPUs (Intel Xeon).", "r²SCAN single point with electric field gradients on a coarser k-mesh as a check (6 atoms, 1,440 k-points): 24 s on 4 vCPUs (Intel Xeon).", "r²SCAN single point (6 atoms, 640 k-points): 6 s on 4 vCPUs (AMD EPYC).", "Together these used 6.2 vCPU-minutes."]}}